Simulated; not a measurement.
{"formula": "Sr4NiRh3O12", "space_group": "Im-3m", "property": "optical response and colour of a metal", "method": {"name": "r²SCAN+U (U = 2.4 eV on Ni)", "program": "dft", "known_error": "In our tests on 21 metals, its reflectance near 633 nm missed the measured one by 4 percentage points in the median, but by 19 to 28 in copper, TiN and AuAl₂, and in an earlier test by 38 in VN."}, "notes": ["The spectrum is that of independent particles, without local fields or spin–orbit coupling. The free electrons' damping isn't calculated, but taken as 0.1 eV. The transitions between bands are smeared by 0.1 eV, and their lifetimes, which would smooth peaks and dips, are left out.", "A reflectance is a flat surface's at normal incidence, and the colour is that of its mirror reflection in daylight. They and ε are means over polarisations. The film is free-standing and has that mean ε, and the sunlight is AM1.5G. The sphere is far smaller than the wavelength, and a value for a range is a mean over photon energy.", "These are the figures of the magnetic order that is given, and can change much with that order. The plasma energy and colour can be far off if the moments are false.", "The lowest plasmon is taken as the first energy at which ε₁ rises through zero with an ε₂ under 2, or under 5 if that zero is sharp. The strongest peak of energy loss can lie far higher.", "The remaining notes are on the crystal's structure and ground state.", "r²SCAN+U can choose the wrong magnetic order, or give one to a crystal that really has none."], "caution": "The crystal's structure or ground state is in some doubt; see the notes after the results.", "values": {"unscreened_plasma_energy_of_free_electrons_eV": 2.51, "lowest_plasmon_eV": 1.12, "interband_onset_eV": null, "width_of_clear_window_above_plasmon_eV": 0.0, "reflectance_percent": {"450 nm": 25, "550 nm": 41, "633 nm": 37, "650 nm": 38}, "permittivity_at_633_nm": {"ε1": 1.8, "ε2": 9.1}, "interband_ε2": {"0.5 eV": 21, "0.75 eV": 24, "1 eV": 3.7, "1.25 eV": 4.4, "1.5 eV": 8.8, "2 eV": 9.0, "3 eV": 2.9, "5 eV": 4.9}, "colour_CIELAB": {"L*": 69, "a*": -10, "b*": 17, "C*": 20}, "sunlight_absorbed_by_an_opaque_piece_percent": 62, "daylight_through_a_10_nm_film_percent": 47, "absorption_of_a_small_sphere_in_water_um2_per_um3": {"400 to 700 nm": 30, "700 to 1350 nm": 12}, "mean_interband_ε2_from_800_to_2500_nm": 14}, "structure": {"cell": {"a": 7.868}, "sites": [["Sr", "8c", 0.25, 0.25, 0.25], ["Ni", "2a", 0, 0, 0], ["Rh", "6b", 0, 0.5, 0.5], ["O", "12d", 0.25, 0, 0.5], ["O", "12e", 0.2563, 0, 0]], "relaxed_in": "r²SCAN+U (U = 2.4 eV on Ni)", "starting_structure": "a calculated one from the Alexandria database"}, "ground_state": {"method": "r²SCAN+U", "program": "dft", "energy_above_hull_meV_per_atom": 41, "magnetic_order": "ferromagnetic"}, "notes_on_the_results": {"notes": ["The mean ε₁ first rises through zero at 0.43 eV, but with an ε₂ of 17 that is too damped to count as a plasmon. The lowest zero that is sharp, or has little loss, is the plasmon at 1.12 eV.", "Up to 8 eV, the mean ε₂ of the transitions between bands has local peaks of 40 at 0.6 eV, 10 at 1.8 eV and 4.9 at 5.0 eV. It is already over 1 at 0.3 eV, the lowest energy that is looked at, so no onset is given. It is over 1 at the plasmon, so no clear window, in which it would stay under 1, opens there.", "Between 0.5 and 5 eV, a small sphere of it in water absorbs with its most prominent peak at 1.05 eV, where its cross-section for each volume is 31 μm² per μm³ and ε is −3.1 + 3.6i. By 5 eV that cross-section has risen further, to 44. The sphere's plasmon needs ε₁ near −3.5 and a small ε₂.", "The remaining notes are on the crystal's structure and ground state.", "The crystal comes out as a metal with its U, which suits insulators: a U favours moments, and an order of charges or orbitals that would open a gap can be missed.", "The ground state leaves out spin–orbit coupling, which is strong on Rh, and can change or remove the moments, and with them the order and any gap."]}, "run_times": {"this_property": ["r²SCAN+U single point with independent-particle optics (20 atoms, 8×8×8 k-mesh, 214 bands, k·p interpolation between the k-points, spin-polarised): 56 s on 16 vCPUs (AMD EPYC)."]}}